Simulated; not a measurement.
{"formula": "Rb3CaNi2F9", "space_group": "P-3m1", "property": "Bader charges", "method": {"name": "r²SCAN+U (U = 2.4 eV on Ni), with Bader's analysis of the density", "program": "our DFT code", "known_error": "In our tests on over 100 crystals, our DFT code's and VASP's mean charges of an element differed by 0.01 e in the median, and by about 0.3 e at most, in perchlorates, where our DFT code's match a calculation with all the electrons."}, "notes": ["A Bader charge is not an oxidation state: in a salt it's usually smaller, and in an alloy it also counts how the atoms share the space.", "Our own script averages the atoms' charges, and gives any maximum of the density on a bond between two like atoms of a non-metal or metalloid to those atoms.", "The remaining notes are on the crystal's structure and ground state.", "In our tests on five chlorides and bromides, the gap in r²SCAN with a U was up to 1.5 eV too narrow. We have tested no fluoride, whose gap may be several eV too narrow.", "r²SCAN+U can choose the wrong magnetic order, or give one to a crystal that really has none."], "values": {"mean_charges_e": {"Rb": 0.9, "Ca": 1.66, "Ni": 1.49, "F": -0.82}, "mean_basin_volumes_Å3": {"Rb": 22.6, "Ca": 11.1, "Ni": 8.8, "F": 13.8}}, "structure": {"cell": {"a": 5.921, "c": 7.28}, "sites": [["Rb", "1a", 0, 0, 0], ["Rb", "2d", "1/3", "2/3", 0.3252], ["Ca", "1b", 0, 0, 0.5], ["Ni", "2d", "1/3", "2/3", 0.842], ["F", "3e", 0.5, 0, 0], ["F", "6i", 0.1753, 0.8247, 0.6799]], "relaxed_in": "r²SCAN+U (U = 2.4 eV on Ni)", "starting_structure": "a calculated one from the Alexandria database"}, "ground_state": {"method": "r²SCAN+U", "program": "our DFT code", "energy_above_hull_meV_per_atom": 2, "magnetic_order": "antiferromagnetic"}, "run_times": {"this_property": ["Our DFT code, r²SCAN+U single point with Bader charges (15 atoms, 240 k-points, spin-polarised): 30 s on 16 vCPUs (Intel Xeon)."]}}